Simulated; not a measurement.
{"formula": "Au4Ga3", "space_group": "I4/mmm", "property": "surface energy and work function", "of": {"face": "(0 0 1)", "termination": "Ga, with Au at 1.00 Å beneath it as cut"}, "method": {"name": "r²SCAN on a slab", "program": "dft", "known_error": "In our r²SCAN tests, work functions were 0.2 eV too low on average and up to 0.7 (37 faces of 16 crystals), and five elements' mean surface energies within 21% of measurement; compounds' are untested."}, "notes": ["The surface stress is rough: in our test on one face of a metal, it went from 0.8 to 1.9 N/m with the mesh and the thickness.", "The cut breaks 30.7 Ga–Ga (2.99 Å) and 15.3 Au–Ga (2.57 Å) bonds per nm², for the two new faces together.", "The slab is bare and stoichiometric. A learned potential (PET-OMat) chose its cut and starting positions, from which r²SCAN relaxed it. A reconstruction may have been missed, and no other thickness was tried.", "The values leave out spin–orbit coupling."], "values": {"surface_energy_J_per_m2": 1.12, "work_function_eV": 4.48, "tensile_surface_stress_averaged_over_directions_N_per_m": 2.9, "outer_atoms_move_out_from_slab_middle_A": {"Ga": 0.08}}, "structure": {"cell": {"a": 3.611, "c": 18.641}, "sites": [["Au", "4e", 0, 0, 0.1541], ["Au", "4e", 0, 0, 0.4279], ["Ga", "2a", 0, 0, 0], ["Ga", "4e", 0, 0, 0.292]], "relaxed_in": "r²SCAN", "starting_structure": "a calculated one from the Alexandria database", "slab": {"atoms": 14, "thickness_A": 18.6, "surface_cell": {"a": 3.61, "b": 3.61, "gamma": 90.0}}}, "ground_state": {"method": "r²SCAN", "program": "dft", "energy_above_hull_meV_per_atom": 59, "magnetic_order": "none"}, "run_times": {"this_property": ["The learned potential PET-OMat, first guess at the structure, which DFT may not use (7 atoms): 8 s on 4 vCPUs (Intel Xeon).", "The learned potential PET-OMat, screening and relaxations of candidate slabs, 3 runs (at most 112 atoms): from 56 s (1 face) to 8.2 min (14 faces) on 16 vCPUs, summing to 11 min.", "r²SCAN relaxation in a fixed cell, 4 runs (cell with vacuum): from 26 s (14 atoms, 100 k-points, 6 steps) to 3.0 min (56 atoms, 20 k-points, 7 steps) on 16 vCPUs (Intel Xeon), summing to 6.0 min.", "r²SCAN single point, 4 runs: from 76 s (14 atoms, 912 k-points) to 3.4 min (56 atoms, 48 k-points, cell with vacuum) on 16 vCPUs (Intel Xeon), summing to 8.4 min.", "r²SCAN single point, 4 runs: from 51 s (14 atoms, 225 k-points, cell with vacuum) to 2.4 min (7 atoms, 1,716 k-points) on 4 vCPUs (Intel Xeon), summing to 6.8 min.", "Together these used 7.1 vCPU-hours.", "These runs were for 4 cuts of its faces together."]}}